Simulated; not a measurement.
{"formula": "LaFeC2", "space_group": "P4_1", "property": "relaxed structure and formation energy", "method": {"name": "r²SCAN", "program": "dft", "known_error": "On magnetic metals in our tests, it missed measured formation enthalpies by 0.08 eV per atom and volumes by 2% on average. Its competing phases and elements may have used any of our builds. Put on one zero, their energies agreed within 0.13 meV per atom in nine of ten, but about one magnetic run in fifty ended in another state."}, "notes": ["A learned potential took the relaxation's first steps, and DFT finished it. No distortion of lower symmetry was looked for, except any that an order of spins or orbitals brings, so the crystal may be unstable against one.", "The hull is built from a list of measured and predicted phases of these elements, in the same method. Most of those were relaxed by a learned potential and then loosely by DFT, which in a few left the potential's cell as it was.", "In our tests the cohesive energies of 22 transition metals missed by 0.4 eV per atom on average, and a compound carries its elements' errors in proportion.", "A label such as C1 counts that element's sites, in the structure's order.", "The formation energy is relative to double hcp La, ferromagnetic bcc Fe and graphite.", "r²SCAN puts the magnetic metals Cr, Fe and Co too low in energy beside many of their compounds, so one that has been made can seem unstable, most of all where that element is among its competing phases. In our tests, the formation energies of CoSb, Co₂P, Zr₂Co, HfCo₂, FeGe, FeSi and Cr₃Si lay about 0.1 to 0.2 eV per atom above measured ones, but those of Pt's alloys with Cr or Fe (CrPt₃, FePt, FePt₃ and Fe₃Pt) lay about as far below.", "r²SCAN can give a metal moments that are too large, or that the real one lacks, and can choose the wrong order."], "caution": "Some of these results are doubtful; see the notes after them.", "structure": {"cell": {"a": 3.896, "c": 14.724}, "sites": [["La", "4a", 0.149, 0.1551, 0], ["Fe", "4a", 0.3494, 0.3776, 0.3975], ["C", "4a", 0.1347, 0.3493, 0.6087], ["C", "4a", 0.3454, 0.3576, 0.5321]], "relaxed_in": "r²SCAN", "before_relaxation": {"source": "a calculated one from the Alexandria database", "space_group": "P4_1", "cell": {"a": 3.883, "c": 14.615}, "sites": [["La", "4a", 0.1454, 0.1454, 0], ["Fe", "4a", 0.3584, 0.3608, 0.4014], ["C", "4a", 0.1409, 0.3576, 0.612], ["C", "4a", 0.3502, 0.3511, 0.5343]]}}, "values": {"formation_energy_eV_per_atom": -0.201, "energy_above_hull_meV_per_atom": 42, "cohesive_energy_eV_per_atom": 6.16, "band_gap_eV": 0.0, "states_at_fermi_level_per_eV_per_atom": 0.04, "unenhanced_sommerfeld_coefficient_mJ_per_K2_per_mol_of_atoms": 0.1, "density_g_per_cm3": 6.5, "volume_Å3_per_atom": 13.97, "magnetic_order": "antiferromagnetic", "kind_of_order_is_decided_in_this_method": true, "net_moment_μB_per_formula_unit": 0.0, "dimensions_of_bonding": 3, "is_polar": true, "nearest_neighbours_Å": {"C–C": 1.39, "Fe–C": 1.98, "La–C": 2.74}, "neighbours": {"La": "8 C at 2.74 to 2.86 Å and 6 Fe at 3.04 to 3.23 Å", "Fe": "4 C (2 at 1.98, 1 at 2.01 and 1 at 2.08 Å) and 6 La at 3.04 to 3.23 Å", "C1": "1 C at 1.39 Å, 2 Fe at 1.98 and 2.08 Å and 4 La at 2.74 to 2.86 Å", "C2": "1 C at 1.39 Å, 2 Fe at 1.98 and 2.01 Å and 4 La at 2.75 to 2.84 Å"}, "shortest_distances_of_other_pairs_Å": {"Fe–Fe": 3.83, "La–La": 3.87}, "lowest_mixture_of_other_formulas": [{"formula": "LaC2", "space_group": "C2/c", "share_of_atoms": 0.75, "formation_energy_eV_per_atom": -0.324, "structure_is_from": "Alexandria"}, {"formula": "Fe", "share_of_atoms": 0.25}], "energy_above_that_mixture_meV_per_atom": 42}, "notes_on_the_results": {"notes": ["The states at the Fermi level are averaged over about 0.1 eV. Its bands overlap so little that this average may be what gives it most of them, so they and the Sommerfeld coefficient are only rough.", "Through its 8 C, La shares faces with 4 La, edges with 2 La and 8 Fe, and corners with 8 La. Through its 4 C, Fe shares edges with 8 La, and corners with 4 Fe (Fe–C–Fe 147°).", "Another structure of this formula, one built by analogy in space group Amm2, lies 13 meV per atom below the crystal. That structure has a formation energy of −0.214 eV per atom and 14.3 Å³ per atom, and is listed with 4 atoms in its primitive cell. On its own mesh of k-points, that structure's gap is 0.1 eV in r²SCAN (a full calculation may find another magnetic order, and a gap that differs by about 1 eV).", "The LaC₂ in the mixture lies 2 meV per atom below a measured form, which is in space group I4/mmm (COD 4124622).", "Any gap is under 0.05 eV, as the valence and conduction bands touch or nearly do. They are at most 0.04 eV apart."]}, "run_times": {"relaxation_and_ground_state": ["The learned potential PET-OMat, first guess at the structure, which DFT may not use (16 atoms): 13 s on 4 vCPUs (AMD EPYC).", "r²SCAN single point, 2 runs (16 atoms): 18 s (196 k-points, light settings) and 26 s (50 k-points, spin-polarised) on 4 vCPUs (AMD EPYC).", "r²SCAN single point, 23 runs (spin-polarised): from 13 s (16 atoms, 196 k-points, light settings) to 2.7 min (32 atoms, 200 k-points) on 16 vCPUs (AMD EPYC), summing to 14 min.", "r²SCAN relaxation, 4 runs (spin-polarised): from 37 s (16 atoms, 196 k-points, 6 steps) to 73 s (32 atoms, 96 k-points, 6 steps) on 16 vCPUs (AMD EPYC), summing to 3.5 min.", "r²SCAN single point with band energies, 4 runs (16 atoms, 400 k-points, spin-polarised): from 72 s (bands at 28 k-points) to 1.7 min (bands at 320 k-points) on 16 vCPUs (AMD EPYC), summing to 5.8 min.", "Together these used 6.3 vCPU-hours."]}}